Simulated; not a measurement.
{"material": "amorphous Si₉₀B₁₀ oxynitride with 20% N", "nominal_atomic_percent": {"B": 3.61, "N": 12.79, "O": 51.15, "Si": 32.46}, "how_its_cells_were_made": "The learned potential PET-MAD-S 1.6 cooled 6 melts of about 99 atoms (starting temperature 4200 to 4500 K) at 120 K/ps, with its pressure corrected to DFT's, to 45% of their starting temperature, and then to 300 K in a few ps. VASP, in r²SCAN+rVV10 without spin, then relaxed each glass's atoms and volume at 0 K. Springs kept the hot anions from pairing. So fast a quench leaves more disorder than a real glass has, and the composition may really crystallise or unmix.", "caution": "Some of these results are doubtful; see the notes after them.", "cell": "Number 6 of 6. One cell's values scatter about the glass's.", "atoms_in_the_cell": {"B": 4, "N": 12, "O": 50, "Si": 31}, "structure": {"method": "A learned potential's quench, last relaxed in r²SCAN+rVV10 by our DFT code.", "cubic_cell_side_angstrom": 11.256, "positions_angstrom": {"B": [[8.44, 1.92, 2.17], [0.85, 0.3, 2.99], [10.05, 3.85, 11.21], [4.06, 6.73, 8.22]], "N": [[4.14, 6.98, 9.59], [8.96, 0.83, 5.04], [9.4, 3.63, 10.01], [0.8, 0.36, 1.55], [10.97, 0.1, 3.82], [2.24, 0.3, 10.36], [10.66, 4.07, 1.07], [4.36, 9.65, 10.64], [6.11, 4.57, 6.63], [11.25, 10.73, 8.67], [3.59, 5.25, 8.03], [5.9, 4.74, 9.48]], "O": [[8.75, 9.6, 8.79], [3.3, 4.67, 2.36], [2.05, 0.69, 3.58], [6.29, 11.19, 4.74], [1.74, 9.86, 6.72], [0.16, 1.74, 5.91], [5.86, 4.64, 3.97], [8.34, 4.46, 5.17], [1.45, 6.39, 6.85], [7.5, 1.17, 2.8], [4.73, 1.06, 10.18], [8.37, 7.0, 4.62], [8.52, 3.26, 2.47], [2.73, 2.35, 0.98], [6.28, 8.49, 8.99], [6.78, 2.42, 5.1], [9.42, 1.32, 1.4], [6.08, 11.12, 0.82], [8.82, 9.49, 3.99], [3.7, 10.76, 8.21], [7.3, 1.9, 10.82], [9.09, 0.97, 9.12], [11.14, 8.19, 7.7], [10.35, 3.45, 7.55], [5.22, 3.67, 1.45], [6.41, 8.61, 4.81], [4.34, 9.8, 5.89], [6.75, 11.01, 9.47], [7.46, 2.82, 8.31], [10.41, 9.96, 6.08], [10.04, 5.32, 3.45], [3.98, 2.58, 4.13], [8.3, 5.19, 8.09], [4.75, 7.1, 7.08], [6.03, 7.65, 0.16], [9.91, 10.57, 11.06], [4.93, 9.01, 2.05], [10.73, 2.85, 3.65], [3.51, 5.26, 5.56], [3.06, 0.79, 6.0], [7.33, 7.99, 2.42], [3.44, 4.47, 10.85], [3.49, 11.15, 1.46], [1.58, 3.75, 6.64], [6.82, 10.04, 6.99], [10.78, 5.77, 8.62], [1.18, 1.9, 8.35], [5.25, 6.35, 2.28], [10.29, 6.12, 6.04], [11.21, 1.43, 10.62]], "Si": [[9.7, 4.56, 8.56], [3.6, 3.7, 1.04], [10.03, 3.93, 2.61], [0.88, 0.75, 9.44], [7.74, 8.29, 3.95], [3.19, 10.58, 6.7], [10.6, 0.57, 0.62], [3.76, 11.04, 9.79], [7.38, 1.1, 4.43], [3.07, 1.44, 4.53], [9.77, 10.56, 4.72], [5.18, 8.21, 10.15], [2.31, 0.79, 0.78], [6.86, 4.36, 8.22], [0.46, 2.71, 7.15], [8.3, 2.29, 9.59], [7.15, 9.76, 8.54], [5.88, 7.71, 1.76], [4.94, 4.8, 2.65], [10.47, 1.58, 4.6], [11.17, 6.65, 7.29], [4.74, 5.49, 6.61], [2.39, 5.1, 6.75], [4.36, 5.17, 9.72], [6.78, 4.01, 5.15], [0.21, 9.72, 7.28], [6.24, 0.68, 10.68], [4.72, 10.21, 1.0], [5.94, 9.91, 5.64], [9.29, 5.72, 4.83], [9.7, 10.74, 9.44]]}}, "density": {"method": "The volume that VASP's r²SCAN+rVV10 gave after the learned potential's quench.", "known_error": "It was 4% from the measured density (root mean square) in 45 oxide glasses and dense films.", "g_per_cm3": 2.19}, "thermal_conductivity": {"method": "Calculated by the harmonic theory of Allen and Feldman, in r²SCAN+rVV10 without spin, by our plane-wave PAW DFT code. That relaxed the cell's atoms again at its volume, to 0.003 eV/Å, and found its force constants by perturbation theory, at 500 eV and Γ. They were interpolated to 4×4×4 wavevectors, with the long-ranged forces of the Born charges. A mode's diffusivity sums its couplings to the others by the heat flux, and we gave that sum's delta function a Gaussian's standard deviation of 1.7 meV, which is four spacings of the lower half of the modes. The modes have Bose–Einstein statistics, and the structure is frozen at every temperature. Anharmonicity, the long free paths of sound waves, any electrons' heat and a film's interfaces are left out.", "known_error": "It usually reads low, and it failed its check on films. For about 55 bulk oxide glasses at room temperature, it gave a median 0.8 of the measured value, and 0.65 to 1.1 for eight in ten. About a quarter of those were measured as diffusivities, which we multiplied by our own heat capacities. For 19 oxide and nitride films the median was 0.8 too, but that range was 0.5 to 1.6, and it predicted the changes between one laboratory's films no better than assuming none. In–Zn and In–Ga–Zn oxides read 0.45 to 0.75, and no oxide of Hf or Zr could be checked. Other temperatures are nearly unchecked, and the cold values can be much lower still, as Si₃N₄'s was at 100 K.", "at_300_k_w_per_m_k": 0.893, "along_x_y_and_z_at_300_k_w_per_m_k": [0.887, 0.875, 0.918], "by_temperature_w_per_m_k": {"100 K": 0.424, "150 K": 0.605, "200 K": 0.732, "250 K": 0.824, "300 K": 0.893, "400 K": 0.988, "500 K": 1.05, "600 K": 1.09}}, "dielectric_response": {"method": "Perturbation theory in r²SCAN+rVV10 by our DFT code, on a shifted 2×2×2 mesh, with the ions' part from the harmonic modes at Γ. One soft mode can dominate that part in a cell.", "known_error": "These weren't themselves checked against measurements. In 356 oxide cells both constants were a median 2% above those of a method in VASP, whose static constant erred by about 25% against measured oxides. That one was 1.6 to 1.8 times too high for five of nine films with much La or Zr, and only 0.4 to 0.6 of the four highest measured constants, those of Nb₂O₅, SrTa₂O₆, LaLuO₃ and a bismuth borate.", "electronic_dielectric_constant": 2.32, "static_dielectric_constant": 4.15, "mean_born_charges_e": {"B": 1.85, "N": -1.93, "O": -1.65, "Si": 3.17}}, "notes_on_the_results": {"caution": ["In this cell, as last relaxed in r²SCAN+rVV10 by our DFT code, boron has only two neighbours within 2 Å at 1 of 4 sites. The learned potential's fast quench often leaves such atoms, which a real glass needn't have. In r²SCAN+rVV10, cells with them typically have a harmonic mode at 1,800 to 2,100 cm⁻¹, which cells without them lack."]}, "run_times": ["r²SCAN+rVV10 relaxation, perturbation theory with a field and Allen–Feldman sums in our DFT code (97 atoms): 552 s on 16 vCPUs (AMD EPYC)."]}